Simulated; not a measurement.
{"material": "amorphous Al₅₁La₄₉ oxide", "family": "amorphous high-κ oxides", "design": {"base": "La", "second": "Al", "second_percent": 51, "third": null, "third_percent": 0, "fourth": null, "fourth_percent": 0, "nitrogen": 0}, "nominal_atomic_percent": {"Al": 20.4, "La": 19.6, "O": 60.0}, "method": "One cell of this glass, which learned potentials quenched from the melt and DFT then relaxed. One cell's values scatter about the glass's. Springs kept the hot anions from pairing. So fast a quench leaves more disorder than a real glass has, and the composition may really crystallise or unmix. VASP then calculated the cells in r²SCAN+rVV10 at one k-point, without spin. A cell counts as relaxed if no force is over 0.15 eV/Å. A learned potential proposes how the ions follow a strain or a field, and directions in which it slides are pinned. That can leave one cell's modulus a fifth too high. The moduli are Voigt's averages, an upper bound. Neighbours are counted within 1.32 times the cation's usual distance to its three nearest anions, and their means are over the cations. The mean bond length averages each kind of bond's median. The formation energy is from the elements' crystals and molecules, whose runs had their own cutoff and k-meshes, with no correction. The electrons' responses are plain r²SCAN's. The spectrum is of independent electrons on a finer mesh, with the empty bands raised by HSE06's shift. Tauc's line is fitted where α is 30,000 to 200,000 per cm, and no gap is given where it ends well below the cells' lowest transitions. The index is at 633 nm, from ε∞ in a finite field, with that spectrum's dispersion.", "check_against_measurements": {"summary": "Against measurements on dense films and bulk glasses of oxides and oxynitrides, this method's mean error, and its root-mean-square error in a change, were: density 1% low and 5% (45 cases); Young's modulus 18% low and 21% (29 cases); index 1% high and 3% (34 cases); dielectric constant κ 3% low and 37% (76 cases); Tauc gap 13% low and 23% (31 cases, and 1 with no value). Over amorphous materials of all sorts, they were 1% high and 2% for 50 bond lengths, and 1% high and 13% for 53 coordination numbers. No formation energy or thermal conductivity was compared.", "properties": {"density": {"bar": "met", "least_change_taken_as_resolved": "12%"}, "Young's modulus": {"bar": "missed, with an error in a change of 21% (23% among films), against a bar of 11% and 64% for predicting no change", "least_change_taken_as_resolved": "26%"}, "refractive index": {"bar": "missed, with an error in a change of 4.1% among films, against a bar of 3.5% and 19% for predicting no change", "least_change_taken_as_resolved": "7%"}, "dielectric constant κ": {"bar": "missed, with an error in a change of 37% (45% among films), against a bar of 15% and 90% for predicting no change", "least_change_taken_as_resolved": "57%"}, "Tauc gap": {"bar": "missed, with an error in a change of 23%, against a bar of 9% and 39% for predicting no change", "least_change_taken_as_resolved": "26%"}, "mean bond length": {"bar": "missed, with an error in a change of 2.7% among films, against a bar of 2% and 22% for predicting no change", "least_change_taken_as_resolved": "4%"}, "mean coordination number": {"bar": "missed, with an error in a change of 13% (15% among films), against a bar of 10% and 69% for predicting no change", "least_change_taken_as_resolved": "17%"}}}, "known_limit": "In the comparison with measurements, five of nine films with much La or Zr had a calculated κ of 1.6 to 1.8 times the measured one, though two of LaLuO₃ had a third too little. So a rise in κ that comes from adding either may not be real.", "atoms_in_the_cell": {"Al": 20, "La": 20, "O": 60}, "density_g_per_cm3": 4.952, "youngs_modulus_gpa": 100.817, "mean_coordination": 5.45, "mean_bond_length_angstrom": 2.211, "formation_energy_ev_per_atom": -3.508, "static_dielectric_constant": 15.069, "refractive_index": 1.887, "tauc_gap_ev": 5.539, "bulk_modulus_gpa": 97.0, "shear_modulus_gpa": 37.993, "electronic_dielectric_constant": 3.476, "hse06_gap_between_levels_at_gamma_ev": 5.171, "failures": [], "structure_from_the_learned_potential": {"cubic_cell_side_angstrom": 11.289, "positions_angstrom": {"Al": [[5.069, 0.253, 10.434], [0.246, 11.271, 7.178], [2.336, 9.901, 6.096], [7.328, 4.047, 0.143], [10.027, 5.707, 11.125], [4.758, 8.532, 0.702], [6.056, 4.159, 3.181], [4.906, 1.846, 4.927], [4.728, 9.639, 7.717], [1.952, 8.167, 3.693], [7.494, 9.447, 10.902], [8.792, 1.892, 9.727], [0.705, 5.595, 6.576], [1.564, 5.117, 9.309], [0.828, 11.093, 3.693], [0.03, 2.692, 8.067], [11.073, 11.155, 10.102], [4.786, 7.179, 3.353], [10.909, 6.232, 3.999], [9.395, 4.514, 8.215]], "La": [[10.75, 9.322, 1.315], [3.568, 0.183, 2.005], [2.203, 3.388, 4.184], [3.691, 6.598, 6.532], [2.963, 1.364, 8.156], [7.816, 7.361, 1.979], [0.868, 2.345, 0.755], [6.13, 9.83, 4.856], [7.489, 6.149, 5.488], [1.789, 5.909, 1.138], [10.378, 7.796, 8.697], [6.098, 3.33, 7.928], [8.035, 10.68, 8.049], [9.761, 9.154, 5.159], [4.296, 3.323, 0.11], [2.587, 9.029, 9.827], [6.849, 6.918, 8.927], [7.49, 0.837, 1.543], [8.5, 2.023, 5.497], [9.389, 3.959, 2.591]], "O": [[8.395, 8.757, 9.578], [2.173, 8.315, 5.423], [2.776, 1.487, 0.071], [5.234, 8.617, 2.405], [4.701, 3.319, 3.914], [8.758, 1.792, 3.156], [10.896, 4.411, 7.281], [9.22, 6.173, 3.523], [1.797, 10.348, 7.714], [4.245, 10.76, 8.971], [6.402, 3.541, 1.57], [9.399, 0.278, 9.951], [4.19, 10.119, 0.135], [5.745, 5.678, 7.254], [4.061, 8.123, 8.31], [1.977, 9.833, 3.038], [5.156, 0.512, 3.755], [10.547, 10.416, 3.367], [10.905, 1.627, 6.681], [6.719, 10.89, 10.328], [8.226, 2.521, 11.254], [8.405, 5.264, 0.748], [5.348, 1.107, 0.757], [7.478, 4.059, 4.217], [0.153, 4.594, 3.665], [10.939, 4.445, 0.793], [8.528, 7.313, 7.202], [3.31, 7.634, 0.288], [9.966, 3.081, 9.177], [0.113, 0.185, 0.505], [5.249, 7.502, 5.007], [6.324, 4.514, 10.095], [6.269, 1.907, 6.0], [9.906, 7.345, 0.573], [8.187, 10.889, 5.615], [3.075, 6.92, 3.172], [6.351, 9.287, 7.314], [6.297, 8.12, 11.181], [4.815, 1.908, 9.48], [8.283, 9.737, 1.161], [8.141, 4.213, 7.067], [2.829, 4.943, 10.503], [10.992, 6.732, 5.686], [10.316, 9.996, 7.381], [3.443, 1.974, 5.94], [1.46, 1.286, 2.995], [7.845, 8.379, 4.161], [4.046, 10.231, 6.199], [0.536, 0.916, 8.869], [7.755, 1.724, 8.348], [1.542, 3.4, 8.698], [0.223, 9.433, 10.113], [0.996, 10.902, 5.447], [0.424, 7.521, 3.068], [2.121, 5.03, 5.738], [5.878, 5.902, 2.877], [2.524, 3.825, 1.812], [0.348, 6.08, 10.231], [9.137, 5.733, 9.461], [1.56, 6.33, 7.97]]}}, "structure_relaxed_by_dft": {"cubic_cell_side_angstrom": 11.278, "positions_angstrom": {"Al": [[5.063, 0.26, 10.427], [0.244, 11.273, 7.153], [2.339, 9.923, 6.09], [7.322, 4.051, 0.134], [10.018, 5.693, 11.12], [4.737, 8.524, 0.728], [6.053, 4.133, 3.179], [4.886, 1.816, 4.933], [4.721, 9.631, 7.73], [1.959, 8.169, 3.683], [7.471, 9.417, 10.89], [8.785, 1.895, 9.724], [0.7, 5.592, 6.562], [1.557, 5.137, 9.306], [0.837, 11.093, 3.676], [0.023, 2.695, 8.059], [11.067, 11.14, 10.075], [4.785, 7.167, 3.376], [10.904, 6.239, 3.988], [9.376, 4.513, 8.198]], "La": [[10.748, 9.313, 1.305], [3.571, 0.205, 1.999], [2.229, 3.392, 4.157], [3.674, 6.61, 6.531], [2.95, 1.367, 8.175], [7.803, 7.352, 1.984], [0.887, 2.332, 0.717], [6.132, 9.827, 4.875], [7.469, 6.128, 5.468], [1.764, 5.9, 1.153], [10.369, 7.767, 8.676], [6.075, 3.31, 7.891], [8.036, 10.672, 8.047], [9.756, 9.151, 5.156], [4.295, 3.34, 0.081], [2.578, 9.027, 9.841], [6.827, 6.888, 8.922], [7.507, 0.812, 1.514], [8.487, 2.013, 5.483], [9.394, 3.958, 2.584]], "O": [[8.388, 8.73, 9.577], [2.155, 8.339, 5.413], [2.794, 1.475, 11.258], [5.239, 8.595, 2.423], [4.7, 3.284, 3.908], [8.779, 1.789, 3.124], [10.877, 4.412, 7.263], [9.212, 6.151, 3.536], [1.791, 10.365, 7.706], [4.229, 10.746, 8.985], [6.366, 3.57, 1.545], [9.392, 0.285, 9.963], [4.197, 10.113, 0.154], [5.707, 5.653, 7.243], [4.059, 8.109, 8.32], [1.98, 9.831, 3.012], [5.122, 0.481, 3.759], [10.55, 10.396, 3.368], [10.865, 1.634, 6.671], [6.712, 10.871, 10.32], [8.223, 2.527, 11.251], [8.402, 5.26, 0.749], [5.352, 1.117, 0.753], [7.475, 4.011, 4.213], [0.188, 4.613, 3.63], [10.929, 4.406, 0.763], [8.509, 7.263, 7.204], [3.244, 7.669, 0.357], [9.947, 3.084, 9.159], [0.137, 0.173, 0.489], [5.236, 7.51, 5.028], [6.331, 4.512, 10.06], [6.253, 1.853, 5.999], [9.926, 7.311, 0.622], [8.185, 10.883, 5.612], [3.074, 6.892, 3.194], [6.35, 9.295, 7.325], [6.268, 8.096, 11.18], [4.834, 1.905, 9.45], [8.27, 9.716, 1.157], [8.121, 4.204, 7.053], [2.838, 4.978, 10.484], [10.987, 6.74, 5.674], [10.313, 9.983, 7.37], [3.429, 1.984, 5.95], [1.469, 1.303, 2.987], [7.846, 8.37, 4.151], [4.052, 10.228, 6.21], [0.522, 0.939, 8.853], [7.748, 1.72, 8.343], [1.53, 3.417, 8.704], [0.228, 9.419, 10.083], [1.006, 10.93, 5.433], [0.432, 7.522, 3.054], [2.125, 5.018, 5.745], [5.896, 5.889, 2.939], [2.558, 3.812, 1.784], [0.348, 6.083, 10.238], [9.133, 5.72, 9.462], [1.518, 6.346, 7.964]]}}, "run_times": ["melt and quench on the learned potential PET-MAD-S 1.6 (with VASP's single points, to correct its pressure), 6 runs (100 atoms): 3,639 to 7,904 s each on 4 vCPUs (AMD EPYC, Intel Xeon).", "r²SCAN+rVV10 relaxation in VASP, 6 runs (100 atoms): 363 to 1,317 s each on 16 vCPUs (AMD EPYC, Intel Xeon).", "r²SCAN response to a field in VASP, 4 runs (100 atoms): 1,660 to 3,812 s each on 16 vCPUs (AMD EPYC).", "r²SCAN+rVV10 force constants in VASP, 4 runs (100 atoms): 551 to 1,813 s each on 16 vCPUs (AMD EPYC, Intel Xeon).", "r²SCAN+rVV10 elastic constants in VASP, 6 runs (100 atoms): 739 to 1,807 s each on 16 vCPUs (AMD EPYC).", "HSE06 levels in VASP, 4 runs (100 atoms): 163 to 374 s each on 16 vCPUs (AMD EPYC).", "r²SCAN optical spectrum in VASP, 4 runs (100 atoms): 434 to 1,576 s each on 16 vCPUs (AMD EPYC).", "r²SCAN response to a field in VASP (again, by damped steps, as the Born charges had missed their sum rule) (100 atoms): 3,593 s on 16 vCPUs (AMD EPYC)."]}